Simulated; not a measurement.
{"formula": "EuHBr", "space_group": "P4/nmm", "property": "lattice thermal conductivity", "of": {"temperature_K": 600}, "method": {"name": "the phonons' Boltzmann equation with three-phonon, four-phonon and isotope scattering but none by spins, and wave-like tunnelling between branches, on forces from r²SCAN", "program": "The DFT code, phono3py 4.13 and FourPhonon 1.3, with our own scripts for the force constants", "known_error": "In our tests near 300 K, some in PBEsol, crystals that were too anharmonic for this method or had imaginary modes came out at 0.3 to 4 times the measured value."}, "notes": ["The crystal is taken as perfectly ordered, and any mixing of its elements on one kind of site, as in a solid solution, would usually lower the conductivity, and greatly if their masses differ widely.", "The forces are those of the ferromagnetic state that was calculated, at 0 K. Heat that the spins carry is left out, and so is their scattering of phonons. That scattering would lower the lattice's part, above all where the spins are disordered. In our test at 300 K, MnF₂, MnO and MnTe, and NiO and Fe₂O₃ with a U, came out at 0.7 to 1.4 times their measured conductivities, but Cr₂O₃ at 3.4 times.", "Wavevectors q are in the reciprocal axes of the conventional cell.", "The remaining notes are on the crystal's structure and ground state.", "r²SCAN can make the volume of a compound of divalent Eu 5% too small.", "r²SCAN puts europium's filled 4f states too high, so the real gap may be much wider than r²SCAN's.", "r²SCAN can choose the wrong magnetic order, or give one to a crystal that really has none."], "caution": "Some of these results are doubtful; see the notes after them.", "values": {"conductivity_W_per_m_K": null}, "structure": {"origin_choice": 2, "cell": {"a": 4.138, "c": 7.271}, "sites": [["Eu", "2c", 0.25, 0.25, 0.1841], ["H", "2a", 0.75, 0.25, 0], ["Br", "2c", 0.25, 0.25, 0.6541]], "relaxed_in": "r²SCAN", "starting_structure": "a calculated one from the Open Quantum Materials Database"}, "ground_state": {"method": "r²SCAN", "program": "dft", "energy_above_hull_meV_per_atom": 0, "magnetic_order": "ferromagnetic"}, "notes_on_the_results": {"notes": ["The conductivity isn't settled, since at 600 K the calculated widths of its phonons are on average 10.3% of their frequencies, and we trust this perturbation theory only up to 8%. The fitted force constants give no imaginary phonon.", "The solution itself came to 1.25 W/(m K), as a mean over directions. That and the figures below may be far off, and count as no values. In our tests, crystals that were too anharmonic mostly came out at 0.4 to 0.9 times their measured conductivities, but CuI at 4 times. The force constants were fitted to the forces in 108 randomly displaced supercells, with Born charges found by perturbation theory with PBEsol+U, on the crystal as relaxed in that, with a U of 8.8 eV on Eu.", "By direction, the solution came to 1.49 W/(m K) in the plane of a and b, and 0.76 along c.", "The heat capacity is 1.80 MJ/(m³ K). In displacements as large as classical thermal motion's, the cubic forces are 29% of the harmonic ones. The strongest bonds set that figure, which says little of a loosely held atom. Over all the modes, most of which carry little heat, the phonons' widths are on average 10.3% of their frequencies. Four-phonon collisions make 25% of the scattering of those that carry the heat.", "Half of the heat is carried by phonons below 59 cm⁻¹, and nine tenths below 107, in a spectrum that reaches 1010 and whose widest gap runs from 137 to 778. Half is carried by free paths of over 5.1 nm, in modes that hold 3.8% of the heat capacity. Half is carried by phonons that are faster than 1.8 km/s, and half by those that live longer than 2.8 ps. These medians follow whichever modes still carry the heat, so more scattering can raise them.", "By frequency, in steps of 20 cm⁻¹ from zero, the shares of the heat are 15, 15, 20, 17, 17 and 12%, with 3% above 120. By branch, counted from the lowest at each wavevector, the first 6 carry 15, 19, 25, 5, 9 and 10%, and the other 12 together 17%.", "These are the 8 modes with the largest shares of the heat on this mesh of 2,025 wavevectors, each with its number of equivalent wavevectors, its frequency, speed and lifetime, and their joint share: branch 3 at q = (1/15, 0, 0), ×4, 19 cm⁻¹, 3.5 km/s, 33 ps, 4.4%; branch 1 at q = (1/15, 1/15, 0), ×4, 16 cm⁻¹, 2.0 km/s, 46 ps, 1.8%; branch 3 at q = (1/15, 0, 1/9), ×8, 25 cm⁻¹, 3.4 km/s, 7.0 ps, 1.5%; branch 2 at q = (1/15, 1/15, 1/9), ×8, 19 cm⁻¹, 2.1 km/s, 20 ps, 1.5%; branch 1 at q = (1/15, 0, 0), ×4, 12 cm⁻¹, 2.2 km/s, 24 ps, 1.3%; branch 1 at q = (1/15, 0, 1/9), ×8, 11 cm⁻¹, 1.6 km/s, 25 ps, 1.2%; branch 3 at q = (2/15, 1/15, 1/9), ×16, 46 cm⁻¹, 3.2 km/s, 3.3 ps, 1.0%; branch 3 at q = (2/15, 0, 0), ×4, 37 cm⁻¹, 3.3 km/s, 11 ps, 0.9%. The modes nearest Γ also stand for the longer waves that the mesh misses, so their shares, and those of the lowest frequencies, depend on the mesh. The four-phonon rates are sampled at random, so the lifetime and share of a mode that is scattered mostly that way can be far off.", "It would be 43% higher without four-phonon scattering, the same with one isotope of each element, and 3% lower by relaxation times, which treat every collision as resisting the flow. Tunnelling between modes gives 11% of it, or 0.14 W/(m K), which is left out of the shares of the heat above. Our own correction for the longest sound waves, which phono3py's mesh samples poorly, gives 6% of the conductivity. In grains of 100 nm, whose walls scatter every phonon, it is 1.12 W/(m K), or 90% as much. That includes 0.14 W/(m K) of tunnelling, which was calculated again with the walls' scattering added to the modes' widths. Of the heat in those grains, tunnelling aside, half is carried below 66 cm⁻¹ and nine tenths below 108, and the lowest three branches carry 56%. With tunnelling, the conductivity within such a grain is 1.34 W/(m K) along a, 1.34 along b and 0.70 along c. Tunnelling isn't calculated again for the mean values without four-phonon scattering and with one isotope of each element, but is held at 0.14 W/(m K).", "By the fitted force constants, the lowest optical mode at Γ is 75 cm⁻¹, moving the atoms mostly perpendicular to c, with 76% of its kinetic energy on Eu and 24% on Br; and the lowest mode of the waves that double the cell, at Z, is 39 cm⁻¹, moving the atoms mostly perpendicular to c, with 82% of its kinetic energy on Eu and 17% on Br. Under 40 cm⁻¹ the fit can be off by tens of cm⁻¹, and can hide a weak instability. A mode can be low because its atoms are heavy, so these shares needn't show which atom is held most loosely.", "At 600 K its phonons are strongly damped. Heat then also shifts their frequencies, which is left out, and can change the value by a third or more. Hydrogen's zero-point motion is large, and its effect on the force constants is left out. In our test, r²SCAN gave LiH 1.5 times its measured conductivity, and NaH 3 times a pressed pellet's.", "A separate calculation of its harmonic spectrum, by frozen waves, found no imaginary mode at its own wavevectors."]}, "run_times": {"this_property": ["Drawing of randomly displaced supercells: 1 s on 4 vCPUs (AMD EPYC).", "r²SCAN single point, 82 runs (spin-polarised): from 11 s (18 atoms, 24 k-points) to 35 s (30 atoms, 3×3×3 k-mesh) on 16 vCPUs (AMD EPYC), summing to 23 min.", "r²SCAN single point, 30 runs (spin-polarised): from 20 s (18 atoms, 12 k-points) to 43 s (24 atoms, 2×2×2 k-mesh) on 4 vCPUs (AMD EPYC), summing to 15 min.", "PBEsol+U single point, 2 runs (6 atoms, spin-polarised): 5 s (64 k-points) and 11 s (300 k-points) on 4 vCPUs (AMD EPYC).", "PBEsol+U relaxation (6 atoms, 64 k-points, spin-polarised, 6 steps): 12 s on 4 vCPUs (AMD EPYC).", "PBEsol+U single point with band energies, 3 runs (6 atoms, 300 k-points, spin-polarised): from 10 s (bands at 10 k-points) to 16 s (bands at 69 k-points) on 4 vCPUs (AMD EPYC), summing to 40 s.", "PBEsol+U DFPT permittivity and Born charges with their ground state (6 atoms, 128 k-points, 128-point k-mesh for the field's response in a reduced basis, 1,008-point k-mesh for the sum of the electric susceptibility, spin-polarised): 2.8 min on 4 vCPUs (AMD EPYC).", "phono3py and FourPhonon, phonon Boltzmann transport with three-phonon scattering and randomly sampled four-phonon processes, after a fit of force constants to given forces (6 atoms, 2,025 three-phonon q-points): 3.9 min on 16 vCPUs (Intel Xeon).", "Together these used 8.4 vCPU-hours."]}}